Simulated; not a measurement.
{"formula": "HgCdS2", "space_group": "Pna2_1", "property": "point defect", "of": {"defect": "Cd vacancy"}, "method": {"name": "HSE06 supercell at one k-point, with the atoms held where r²SCAN+rVV10 left them after a search in PBEsol, and corrected for its size", "program": "VASP 6.6.1, with our DFT code for the band gap and the permittivities, and pydefect 0.10.1 for the correction"}, "notes": ["Charges from +4 to −2 were calculated, in a supercell of 48 atoms whose images lie 9.9 Å apart. There, at one mean-value k-point, away from Γ, VASP relaxed 38 defect structures with PBEsol, and then, with r²SCAN+rVV10, the best at each charge that the defect held. A relaxation stops, often at its first step in the second functional, once it is predicted to gain under 4 meV more in the first or 8 meV in the second, and that gain is counted. One that runs out of steps may have up to 50 meV left. The size correction (after Kumagai and Oba) uses a static permittivity of 12.5 to 13.8 by axis.", "Only the nearest neighbours are listed, so longer bonds may be left out.", "The remaining notes are on the crystal's structure and ground state.", "Without spin–orbit coupling, a narrow gap in r²SCAN+rVV10 of a compound of Sb, Te, Hg or Tl can be too wide as well as too narrow."], "caution": "Some of these results are doubtful; see the notes after them.", "values": {"host_band_gap_eV": 1.32, "stable_charges": [4, 2, 0, -2], "transition_levels": [{"charges": "+4/+2", "above_valence_band_eV": 0.24, "below_conduction_band_eV": 1.08}, {"charges": "+2/0", "above_valence_band_eV": 0.67, "below_conduction_band_eV": 0.65}, {"charges": "0/-2", "above_valence_band_eV": 0.94, "below_conduction_band_eV": 0.38}]}, "structure": {"cell": {"a": 7.2, "b": 8.304, "c": 6.777}, "sites": [["Hg", "4a", 0.0834, 0.1245, 0], ["Cd", "4a", 0.0838, 0.6245, 0.0002], ["S", "4a", 0.0821, 0.6237, 0.6261], ["S", "4a", 0.0844, 0.1269, 0.6224]], "relaxed_in": "r²SCAN+rVV10", "starting_structure": "a calculated one from the Alexandria database"}, "ground_state": {"method": "r²SCAN+rVV10", "program": "our DFT code", "energy_above_hull_meV_per_atom": 25, "magnetic_order": "none"}, "notes_on_the_results": {"notes": ["VASP then ran HSE06 on eight of the defect's structures and on the perfect cell, with the atoms held. Those are the states that were stable in r²SCAN or might become so, and the hybrid hasn't tested any other charge. The valence-band top is the perfect cell's highest level, moved by r²SCAN's step from its k-point to the true top, and the gap of 1.3 eV is HSE06's by our DFT code. These values leave out spin–orbit coupling, which narrows the ground state's gap by 0.03 eV.", "As the Fermi level rises through the gap, the defect's charge goes from +4 to +2, then 0, then −2. (+4/+2) lies 0.24 eV above the valence-band top and 1.08 eV below the conduction-band bottom. It takes more than one electron at once (negative U), and there the charge +3 lies 0.25 eV higher. (+2/0) lies 0.67 eV above the valence-band top and 0.65 eV below the conduction-band bottom. It takes more than one electron at once (negative U), and there the charge +1 lies 0.29 eV higher. (0/−2) lies 0.94 eV above the valence-band top and 0.38 eV below the conduction-band bottom. It takes more than one electron at once (negative U), and there the charge −1 lies 0.48 eV higher.", "Counting from the valence-band top, the study from r²SCAN+rVV10's energies, in the same gap, has (+4/+2) at 0.05 eV; (+2/0) at 0.54 eV; (0/−2) at 0.80 eV.", "At a charge of −2, its 4 nearest S (at first 2.53 Å away) move about 0.25 Å inwards. At a charge of 0, one S atom nearby moves 1.1 Å towards the site, and then has 1 S at 2.09 Å, while one other S atom moves 1.0 Å towards the site. At a charge of +2, one S atom nearby moves 2.3 Å, into the empty site, and then has 2 S at 2.08 Å. At a charge of +4, one S atom nearby moves 2.2 Å, into the empty site, and then has 2 S at 1.98 to 2.10 Å, while one other S atom moves 2.1 Å towards the site, and 4 atoms have between them formed 3 S–S bonds of 1.98 to 2.11 Å.", "At a charge of 0 or above, the vacancy's holes can bond the anions around it in many ways. So further starting structures brought those anions together, or moved one towards the empty site. The most promising new structures, if any, were also relaxed in r²SCAN+rVV10, and count where it finds them clearly lower. A still lower one isn't ruled out. That near the valence-band top, and at so high a charge, (+4/+2) may not lie in the gap at all, given the error of the correction for the cell's size."], "on_the_method": {"known_error": "This sort of defect wasn't checked systematically, but donors' levels deeper than 0.1 eV were 0.3 eV from measured ones on average, and anion vacancies' 0.5 eV."}}, "run_times": {"this_property": ["Our DFT code, r²SCAN single point, 2 runs (16 atoms): 27 s (36 k-points) and 38 s (96 k-points) on 4 vCPUs (AMD EPYC).", "Our DFT code, r²SCAN single point with band energies (16 atoms, 72 k-points, bands at 93 k-points): 34 s on 16 vCPUs (AMD EPYC).", "Our DFT code, r²SCAN single point with band energies (16 atoms, 72 k-points, bands at 4 k-points): 43 s on 4 vCPUs (AMD EPYC).", "Our DFT code, HSE06 single point (16 atoms, 54 k-points): 2.0 min on 32 vCPUs (AMD EPYC).", "Our DFT code, r²SCAN single point with band energies (16 atoms, 54 k-points, bands at 4 k-points): 18 s on 4 vCPUs (AMD EPYC).", "Our DFT code, r²SCAN DFPT Γ-point phonons, permittivity and Born charges with their ground state (16 atoms, 96 k-points, further k-points of its own for the field's response): 5.4 min on 16 vCPUs (AMD EPYC).", "pydefect, finite-size charge corrections, 47 runs: 2 to 4 s each on 4 vCPUs, summing to 1.7 min.", "Its runs, timed or not, include those on the perfect crystal, and the semilocal search for the defect's structures."]}}